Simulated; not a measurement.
{"formula": "La2TiNbN5", "space_group": "Cmc2_1", "property": "effective masses", "method": {"name": "r²SCAN without spin–orbit coupling or phonons, as the bare bands' conductivity masses, averaged over each edge's carriers at 300 K", "program": "The DFT code and BoltzTraP2 26.3.1"}, "notes": ["A carrier's mass is the harmonic mean over directions.", "The distance to the next band is the least at one k-point, among the states within 0.1 eV of the edge.", "Coordinates of k are in the reciprocal axes of the conventional cell."], "caution": "Some of these results are doubtful; see the notes after them.", "structure": {"cell": {"a": 3.361, "b": 13.988, "c": 10.683}, "sites": [["La", "4a", 0, 0.1056, 0], ["La", "4a", 0, 0.1355, 0.3824], ["Ti", "4a", 0, 0.453, 0.2303], ["Nb", "4a", 0, 0.2195, 0.6668], ["N", "4a", 0, 0.0508, 0.6432], ["N", "4a", 0, 0.2804, 0.0354], ["N", "4a", 0, 0.3157, 0.2888], ["N", "4a", 0, 0.3547, 0.6842], ["N", "4a", 0, 0.4967, 0.8929]], "relaxed_in": "r²SCAN", "starting_structure": "a calculated one from the Alexandria database"}, "values": {"electron_mass_mₑ": 0.55, "electron_masses_by_direction_mₑ": {"along a": 0.31, "along c": 0.63, "along b": 1.4}, "electron_density_of_states_mass_mₑ": 0.63, "effective_density_of_conduction_states_at_300_K_per_cm3": 1.2e+19, "conduction_bottom_at": "zone-boundary point k = (0, 1, 0)", "distance_to_the_next_conduction_band_eV": 1.01, "hole_mass_mₑ": 1.0, "hole_masses_by_direction_mₑ": {"along b": 0.47, "along a": 1.8, "along c": 3.0}, "hole_density_of_states_mass_mₑ": 1.9, "effective_density_of_valence_states_at_300_K_per_cm3": 6.6e+19, "valence_top_at": "near k = (0.07, 0, 0)", "distance_to_the_next_valence_band_eV": 0.0}, "ground_state": {"method": "r²SCAN", "program": "dft", "energy_above_hull_meV_per_atom": 43, "magnetic_order": "none"}, "notes_on_the_results": {"notes": ["The gap of these bands, 0.57 eV, is well under HSE06's with spin–orbit coupling, 1.07, so their edges may be other states than the real ones, or have other shapes.", "The remaining notes are on the crystal's structure and ground state.", "At its size, the gap in r²SCAN is typically 20 to 40% too narrow, by our tests, and can be under half the real one."], "on_the_method": {"known_error": "These bands' gap is far from HSE06's, which our tests don't cover, and a light band's mass can then be off by a factor of two or more."}}, "run_times": {"this_property": ["r²SCAN single point with band energies, 6 runs (18 atoms, 120 k-points): from 20 s (bands at 50 k-points) to 42 s (bands at 320 k-points) on 16 vCPUs (AMD EPYC), summing to 2.9 min.", "r²SCAN single point with band energies (18 atoms, 120 k-points, bands at 1 k-point): 27 s on 4 vCPUs (AMD EPYC).", "BoltzTraP2, band interpolation and Boltzmann transport (18 atoms, 5 bands, 624 irreducible k-points): 27 s on 4 vCPUs (AMD EPYC).", "Together these used 50 vCPU-minutes."]}}